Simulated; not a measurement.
{"formula": "YMgAlSe4", "space_group": "Imma", "property": "point defect", "of": {"defect": "Li on Mg's site"}, "method": {"name": "DD-RSH-CAM supercell at one k-point, with the atoms held where r²SCAN+rVV10 left them after a search in PBEsol, and corrected for its size", "program": "VASP 6.6.1, with our DFT code for the band gap and the permittivities, and pydefect 0.10.1 for the correction", "known_error": "Four deep acceptors' levels were 0.4 to 1.2 eV deeper than measured."}, "notes": ["Charges from +1 to −1 were calculated, in a supercell of 56 atoms whose images lie 11.1 Å apart. There, at one mean-value k-point, away from Γ, VASP relaxed eight defect structures with PBEsol, and then, with r²SCAN+rVV10, the best at each charge that the defect held. A relaxation stops, often at its first step in the second functional, once it is predicted to gain under 4 meV more in the first or 8 meV in the second, and that gain is counted. One that runs out of steps may have up to 50 meV left. The size correction (after Kumagai and Oba) uses a static permittivity of 11.8 to 13.5 by axis.", "Only the nearest neighbours are listed, so longer bonds may be left out."], "caution": "The crystal's structure or ground state is in some doubt; see the notes after the results.", "values": {"host_band_gap_eV": 1.75, "stable_charges": [0, -1], "further_charges_may_be_stable": true, "transition_levels": [{"charges": "0/-1", "above_valence_band_eV": 0.45, "below_conduction_band_eV": 1.3}]}, "structure": {"cell": {"a": 7.867, "b": 7.874, "c": 11.121}, "sites": [["Y", "4c", 0.25, 0.25, 0.25], ["Mg", "4a", 0, 0, 0], ["Al", "4e", 0, 0.25, 0.619], ["Se", "8h", 0, 0.0065, 0.7524], ["Se", "8i", 0.2408, 0.25, 0.9963]], "relaxed_in": "r²SCAN+rVV10", "starting_structure": "a calculated one from the Alexandria database"}, "ground_state": {"method": "r²SCAN+rVV10", "program": "our DFT code", "energy_above_hull_meV_per_atom": 58, "magnetic_order": "none"}, "notes_on_the_results": {"notes": ["VASP then ran DD-RSH-CAM on two of the defect's structures and on the perfect cell, with the atoms held. Those are the states that were stable in r²SCAN or might become so, and the hybrid hasn't tested any other charge. The valence-band top is the perfect cell's highest level, moved by r²SCAN's step from its k-point to the true top, and the gap of 1.8 eV is DD-RSH-CAM's by our DFT code. DD-RSH-CAM's share of exact exchange falls from 100% at short range to 16% at long range, which is the inverse of the crystal's electronic permittivity, and is half way between at 0.4 Å.", "As the Fermi level rises through the gap, the defect's charge goes from 0 to −1. (0/−1) lies 0.45 eV above the valence-band top and 1.30 eV below the conduction-band bottom. No positive state was found to be stable in the gap (but no starting structure put a second hole into the first one's distortion).", "Counting from the valence-band top, the study from r²SCAN+rVV10's energies, in HSE06's gap of 1.4 eV, has (0/−1) at 0.41 eV. That puts (0/−1) 0.99 eV below HSE06's conduction-band bottom. That study's energy at a charge of 0 isn't plain r²SCAN's, whose self-interaction tends to spread a carrier. The trapped hole's energy is taken from its orbital, as calculated in the same structure without that carrier.", "At a charge of −1, it has 6 Se at 2.70 to 2.80 Å, where Mg had 6 Se at 2.74 Å. At a charge of 0, with one unpaired electron and 66% of the atoms' spin on one Se, it has 5 Se at 2.54 to 2.81 Å, where Mg had 6 Se at 2.74 Å (of which 1 Se is now 3.35 Å away), and lies 0.3 Å off the site.", "With self-interaction taken out, the study in r²SCAN traps a hole 0.41 eV from the valence-band top, at a charge of 0. Methods can differ by half an eV or more on such a carrier, even on one structure.", "The remaining notes are on the crystal's structure and ground state.", "At its size, the gap in r²SCAN+rVV10 is typically 20 to 40% too narrow, by our tests, and can be under half the real one."]}, "run_times": {"this_property": ["Our DFT code, r²SCAN DFPT permittivity and Born charges with their ground state (14 atoms, 72 k-points, further k-points of its own for the field's response): 32 s on 16 vCPUs (AMD EPYC).", "Our DFT code, RPA@r²SCAN dielectric matrix at one q-point with its ground state (14 atoms, 1 k-point, 1,437 empty bands, 150 eV screening cutoff): 15 s on 16 vCPUs (AMD EPYC).", "Our DFT code, DD-RSH-CAM single point (14 atoms, 48 k-points): 65 s on 16 vCPUs (AMD EPYC).", "Our DFT code, r²SCAN single point, 2 runs (14 atoms): 8 s (3×3×3 k-mesh) and 18 s (5×5×5 k-mesh) on 4 vCPUs (AMD EPYC).", "Our DFT code, r²SCAN single point with band energies (14 atoms, 3×3×3 k-mesh, bands at 47 k-points): 10 s on 16 vCPUs (AMD EPYC).", "Our DFT code, r²SCAN single point with band energies, 2 runs (14 atoms): 11 s (3×3×3 k-mesh, bands at 5 k-points) and 13 s (4×4×4 k-mesh, bands at 4 k-points) on 4 vCPUs.", "Our DFT code, HSE06 single point (14 atoms, 48 k-points): 2.2 min on 16 vCPUs (Intel Xeon).", "Our DFT code, r²SCAN DFPT Γ-point phonons, permittivity and Born charges with their ground state (14 atoms, 72 k-points, further k-points of its own for the field's response): 60 s on 16 vCPUs (AMD EPYC).", "pydefect, finite-size charge corrections, 12 runs: 2 to 4 s each on 4 vCPUs, summing to 28 s.", "Its runs, timed or not, include those on the perfect crystal, and the semilocal search for the defect's structures."]}}